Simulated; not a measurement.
{"material": "amorphous SiO₂/largely crystalline HfO₂ with an oxide layer of 50% Lu and 50% Pa", "family": "dipole layers between amorphous silica and largely crystalline hafnia", "design": {"dopant": "Lu", "codopant": "Pa", "share": 50}, "added_cations_1e14_per_cm2": {"Lu": 3.63, "Pa": 3.63}, "method": "Learned potentials made this structure. NEP89 quenched the two films, and PET-MAD relaxed them, and then, with every mass set to 25 u, melted the middle of the stack at 5000 K, held it at 3200 K for 4.5 ps, cooled it to 1400 K in 9 ps and then to 100 K, and relaxed it. r²SCAN at 500 eV (PAW, Γ point, dipole correction) then relaxed it for up to 12 steps, towards 0.12 eV/Å. Atoms tagged 0 stayed where the potentials put them, and those tagged 2 moved as one body. The undoped stacks' and crystalline oxides' values were calculated beforehand in the DFT code, with the same PAW files. A threshold shift is the vacuum step of a blank, which is the same stack with a layer of HfO₂, less this stack's.", "check_against_measurements": "This method missed its check: for six elements, differences between mean shifts were 0.32 V off, where 0.25 was allowed and predicting no change gives 0.44. That supports a large change's direction, and not its size. The other quantities are unchecked. No measured shift was compared for Lu. No measured shift was compared for Pa.", "limits": "There is no silicon channel, gate metal or fixed charge, and the layer was put at the interface by hand. The potentials have no explicit long-range electrostatics. PET-MAD's energies favour large dipoles more than r²SCAN's do, so it probably exaggerates differences between layers. The slab's free faces can set its gap. The melt's height is fixed by an assumed volume for each oxide, which the added thickness mostly repeats.", "note": "This is one small glass. Its step scatters from glass to glass by 0.6 to 1.2 V, depending on the layer, so only the mean of many is a prediction. A state's shares are as the DFT code divides it among the atoms, and another division would give other shares.", "zero_of_the_shifts": "The blank only adds HfO₂ to HfO₂, which should shift nothing, yet its vacuum step lies 0.26 ± 0.05 V from that of the stack with no layer, for an unknown cause. So the zero of these shifts is unsure by about that much, and those from the blank were mostly more negative than the measured ones.", "threshold_shift_of_all_cells_V": {"mean": 0.011, "standard_error": 0.061, "cells": 128, "mean_from_the_stack_with_no_layer": 0.276}, "r2SCAN": {"vacuum_step_hafnia_less_silica_eV": -1.488, "slab_gap_eV": 2.722, "highest_filled_state_shares": {"O": 0.95, "Si": 0.02, "Hf": 0.01, "Pa": 0.0, "Lu": 0.02}, "lowest_empty_state_shares": {"O": 0.1, "Si": 0.0, "Hf": 0.0, "Pa": 0.89, "Lu": 0.0}, "threshold_shift_V": -0.083, "largest_force_left_eV_per_angstrom": 0.075, "dopants": {"Lu": {"effective_coordination_number": 5.1, "oxygen_bond_angstrom": 2.205, "share_of_its_oxygens_on_Si": 0.67, "share_of_its_oxygens_on_Hf": 0.56}, "Pa": {"effective_coordination_number": 5.67, "oxygen_bond_angstrom": 2.198, "share_of_its_oxygens_on_Si": 0.29, "share_of_its_oxygens_on_Hf": 0.71}}, "Si_O_Si_bridges": 38, "oxygens_on_one_Si": 21, "O_O_bonds": 0}, "structure_from_the_learned_potentials": {"cell_angstrom": [10.5, 10.5, 29.0], "elements": "O Si Si O O Si Si O O Si O O O O O O Si Si O O O O O Si O O O O O Si O O Si Si Si O O O O O Si O Si O O Si O Si O O O O O O Si Si Si O Si O Si O O O O O Si Si Si O O O O O O O Hf O O Hf Hf O Hf O Hf O O Hf O O O Hf O O Hf O Hf O O Hf O O O O Hf O O O Hf Hf O O O Hf O Hf O Hf O O O Hf O Hf O Hf O O O Hf O O Hf O O Hf O Hf O O O Hf O O O Pa O Pa Lu O O O O O Lu Lu O O Pa O O O O O Lu Pa O O", "tags": "011101101001001000001100111100000101100011010011010001100011010011011000122121121211212112122221111211222212211222212111211221121211122122112122111111111111111111111111", "positions_angstrom": [[3.617, 1.126, 7.234], [9.773, 2.878, 10.77], [6.77, 2.849, 11.558], [7.321, 0.528, 9.5], [2.63, 7.328, 5.408], [2.399, 7.823, 15.634], [3.494, 0.82, 11.018], [6.095, 4.151, 5.645], [7.142, 9.185, 11.408], [1.507, 3.139, 6.03], [9.418, 0.23, 5.862], [1.956, 8.284, 9.835], [2.141, 4.634, 5.791], [0.182, 6.115, 5.854], [6.224, 2.993, 10.024], [10.441, 2.784, 5.698], [6.279, 2.517, 5.835], [1.749, 6.162, 6.184], [7.219, 9.412, 6.713], [8.988, 1.961, 7.784], [4.653, 8.041, 11.169], [9.804, 4.047, 9.666], [2.459, 2.173, 5.134], [8.832, 9.543, 6.814], [8.844, 7.178, 13.538], [0.036, 8.443, 11.68], [3.96, 8.243, 15.01], [0.693, 6.093, 10.404], [9.32, 8.074, 6.418], [2.61, 7.685, 8.503], [4.846, 8.746, 6.174], [6.202, 2.205, 7.434], [6.778, 5.261, 6.635], [6.529, 0.077, 10.854], [9.443, 6.507, 6.79], [9.725, 1.37, 10.154], [1.483, 1.56, 13.917], [1.699, 2.822, 7.625], [9.465, 6.393, 8.421], [7.808, 2.2, 5.383], [7.725, 6.662, 14.588], [6.258, 6.345, 10.368], [3.26, 8.761, 5.951], [2.086, 7.06, 12.295], [5.09, 1.649, 5.118], [9.194, 1.832, 6.16], [2.847, 1.541, 9.706], [1.167, 7.509, 11.018], [9.324, 9.931, 8.313], [8.75, 6.135, 11.003], [3.969, 6.852, 8.817], [2.619, 8.9, 7.429], [6.53, 4.688, 8.135], [0.376, 2.813, 11.916], [3.085, 1.959, 13.711], [3.077, 2.262, 8.261], [6.088, 8.315, 7.081], [6.265, 6.781, 6.59], [9.737, 5.669, 9.84], [3.637, 1.949, 12.187], [3.602, 1.123, 5.604], [3.369, 3.46, 14.266], [8.343, 5.433, 6.29], [1.749, 6.509, 7.791], [6.02, 3.794, 12.565], [4.913, 0.156, 10.582], [5.746, 3.326, 8.512], [8.801, 0.824, 8.941], [5.178, 7.38, 9.793], [5.972, 8.356, 8.713], [3.092, 10.142, 5.101], [4.138, 3.494, 8.362], [3.751, 0.793, 14.655], [0.276, 8.182, 21.876], [0.325, 9.933, 23.83], [10.446, 8.136, 18.824], [1.691, 9.932, 22.356], [5.517, 8.928, 17.543], [10.424, 4.479, 14.32], [6.94, 2.925, 22.374], [9.011, 8.691, 20.103], [5.528, 1.18, 21.886], [5.343, 7.354, 16.317], [6.411, 6.762, 13.588], [9.531, 4.676, 23.466], [10.066, 2.4, 15.823], [8.383, 9.929, 23.896], [6.939, 4.923, 19.144], [5.339, 0.992, 18.674], [8.051, 4.675, 22.087], [1.771, 6.44, 20.054], [6.939, 6.426, 22.374], [3.126, 9.93, 23.89], [8.385, 6.429, 23.896], [1.69, 2.931, 22.353], [1.643, 9.987, 20.187], [5.959, 8.082, 19.335], [9.243, 0.137, 19.87], [1.442, 2.842, 20.158], [6.943, 9.927, 22.37], [7.834, 5.138, 15.158], [3.272, 7.252, 17.098], [5.569, 2.925, 23.846], [5.524, 4.675, 21.888], [1.689, 6.432, 22.356], [2.806, 8.182, 22.072], [7.413, 7.63, 15.875], [8.054, 8.177, 22.082], [9.53, 8.178, 23.466], [1.72, 4.619, 19.273], [8.387, 4.722, 17.933], [5.525, 8.171, 21.887], [8.384, 2.925, 23.899], [9.532, 1.178, 23.465], [5.57, 6.424, 23.846], [9.642, 4.496, 16.311], [0.274, 4.68, 21.874], [9.444, 8.111, 16.969], [2.856, 10.211, 17.327], [4.91, 5.452, 15.643], [0.327, 2.931, 23.831], [0.556, 1.054, 19.814], [2.475, 2.284, 16.619], [4.273, 4.679, 23.468], [5.569, 9.928, 23.837], [9.834, 2.647, 13.67], [4.026, 8.282, 19.668], [2.808, 1.179, 22.07], [3.42, 4.463, 18.36], [4.273, 8.178, 23.468], [7.035, 3.049, 20.05], [9.553, 0.621, 13.836], [7.165, 1.156, 19.36], [2.804, 4.684, 22.072], [0.326, 6.429, 23.832], [8.255, 0.926, 15.652], [0.279, 1.185, 21.874], [4.274, 1.178, 23.466], [7.219, 6.55, 20.269], [7.908, 2.584, 14.506], [8.056, 1.178, 22.079], [7.316, 7.24, 11.789], [3.127, 2.93, 23.882], [3.127, 6.432, 23.887], [2.585, 10.189, 11.802], [2.247, 8.305, 18.767], [6.741, 1.263, 11.945], [4.816, 0.721, 16.664], [3.545, 8.486, 12.838], [9.914, 6.495, 15.937], [1.614, 8.858, 14.29], [5.79, 6.309, 18.15], [1.17, 8.421, 16.658], [0.794, 4.592, 17.538], [0.408, 6.486, 13.775], [0.604, 10.119, 12.795], [0.364, 1.014, 17.897], [5.154, 2.84, 16.274], [3.236, 4.276, 16.252], [9.53, 9.885, 16.15], [8.019, 8.222, 18.453], [6.983, 9.691, 20.239], [6.454, 0.178, 15.444], [7.836, 1.404, 17.569], [6.171, 3.884, 14.599], [1.231, 0.622, 16.134], [2.071, 6.31, 15.098], [8.43, 3.13, 11.719]]}, "structure_after_r2SCAN": {"cell_angstrom": [10.5, 10.5, 29.0], "elements": "O Si Si O O Si Si O O Si O O O O O O Si Si O O O O O Si O O O O O Si O O Si Si Si O O O O O Si O Si O O Si O Si O O O O O O Si Si Si O Si O Si O O O O O Si Si Si O O O O O O O Hf O O Hf Hf O Hf O Hf O O Hf O O O Hf O O Hf O Hf O O Hf O O O O Hf O O O Hf Hf O O O Hf O Hf O Hf O O O Hf O Hf O Hf O O O Hf O O Hf O O Hf O Hf O O O Hf O O O Pa O Pa Lu O O O O O Lu Lu O O Pa O O O O O Lu Pa O O", "tags": "011101101001001000001100111100000101100011010011010001100011010011011000122121121211212112122221111211222212211222212111211221121211122122112122111111111111111111111111", "positions_angstrom": [[3.617, 1.126, 7.234], [9.8, 2.942, 10.701], [6.814, 2.941, 11.546], [7.345, 0.56, 9.532], [2.63, 7.328, 5.408], [2.407, 8.314, 15.626], [3.529, 1.004, 11.05], [6.095, 4.151, 5.645], [7.118, 9.263, 11.45], [1.507, 3.139, 6.03], [9.418, 0.23, 5.862], [1.957, 8.352, 9.812], [2.141, 4.634, 5.791], [0.182, 6.115, 5.854], [6.228, 2.994, 10.022], [10.441, 2.784, 5.698], [6.279, 2.517, 5.835], [1.749, 6.162, 6.184], [7.219, 9.412, 6.713], [8.988, 1.961, 7.784], [4.613, 8.149, 11.117], [9.846, 4.102, 9.597], [2.459, 2.173, 5.134], [8.832, 9.543, 6.814], [8.788, 7.55, 13.503], [0.119, 8.572, 11.747], [3.953, 8.715, 14.973], [0.701, 6.188, 10.421], [9.32, 8.074, 6.418], [2.61, 7.685, 8.503], [4.846, 8.746, 6.174], [6.202, 2.205, 7.434], [6.778, 5.261, 6.635], [6.555, 0.176, 10.905], [9.443, 6.507, 6.79], [9.756, 1.398, 10.158], [1.55, 2.057, 13.885], [1.699, 2.822, 7.625], [9.465, 6.393, 8.421], [7.808, 2.2, 5.383], [7.713, 7.042, 14.597], [6.226, 6.386, 10.403], [3.26, 8.761, 5.951], [2.14, 7.183, 12.283], [5.09, 1.649, 5.118], [9.194, 1.832, 6.16], [2.834, 1.586, 9.712], [1.2, 7.598, 11.017], [9.324, 9.931, 8.313], [8.776, 6.179, 11.01], [3.969, 6.852, 8.817], [2.619, 8.9, 7.429], [6.53, 4.688, 8.135], [0.429, 2.973, 11.823], [3.162, 2.423, 13.662], [3.077, 2.262, 8.261], [6.088, 8.315, 7.081], [6.265, 6.781, 6.59], [9.767, 5.713, 9.84], [3.672, 2.201, 12.141], [3.602, 1.123, 5.604], [3.471, 3.953, 14.124], [8.343, 5.433, 6.29], [1.749, 6.509, 7.791], [6.073, 3.937, 12.503], [4.935, 0.292, 10.672], [5.746, 3.326, 8.512], [8.817, 0.831, 8.944], [5.159, 7.414, 9.793], [5.972, 8.356, 8.713], [3.092, 10.142, 5.101], [4.138, 3.494, 8.362], [3.759, 1.288, 14.683], [0.373, 9.079, 21.803], [0.422, 10.83, 23.758], [10.49, 8.838, 18.792], [1.788, 10.828, 22.283], [5.529, 9.625, 17.441], [10.45, 4.991, 14.272], [7.037, 3.821, 22.302], [9.037, 9.482, 20.008], [5.625, 2.076, 21.813], [5.315, 7.915, 16.377], [6.46, 6.742, 13.536], [9.628, 5.572, 23.394], [10.188, 2.92, 15.78], [8.48, 10.826, 23.823], [7.15, 5.782, 19.201], [5.445, 1.727, 18.611], [8.148, 5.571, 22.015], [1.918, 7.268, 19.957], [7.037, 7.322, 22.301], [3.223, 10.826, 23.818], [8.482, 7.326, 23.823], [1.788, 3.827, 22.281], [1.743, 10.864, 20.125], [6.017, 8.933, 19.274], [9.324, 0.938, 19.844], [1.508, 3.695, 20.084], [7.04, 10.823, 22.297], [7.897, 5.589, 15.31], [3.262, 7.864, 17.13], [5.667, 3.822, 23.774], [5.621, 5.571, 21.815], [1.786, 7.328, 22.283], [2.903, 9.078, 21.999], [7.302, 8.128, 15.739], [8.151, 9.073, 22.01], [9.627, 9.074, 23.393], [1.867, 5.424, 19.173], [8.589, 5.534, 17.997], [5.622, 9.067, 21.815], [8.481, 3.821, 23.827], [9.629, 2.075, 23.392], [5.667, 7.32, 23.774], [9.734, 5.088, 16.286], [0.371, 5.577, 21.802], [9.535, 8.738, 16.944], [2.918, 10.834, 17.282], [4.944, 6.014, 15.682], [0.424, 3.827, 23.759], [0.621, 1.892, 19.748], [2.507, 2.871, 16.517], [4.37, 5.575, 23.396], [5.666, 10.824, 23.764], [9.937, 3.129, 13.604], [4.086, 9.109, 19.596], [2.905, 2.076, 21.997], [3.511, 5.099, 18.239], [4.37, 9.074, 23.396], [7.14, 3.883, 20.0], [9.67, 1.097, 13.852], [7.246, 1.983, 19.289], [2.901, 5.58, 21.999], [0.423, 7.326, 23.76], [8.294, 1.519, 15.609], [0.376, 2.081, 21.801], [4.371, 2.074, 23.394], [7.435, 7.509, 20.212], [8.012, 3.132, 14.425], [8.154, 2.074, 22.007], [7.338, 7.302, 11.75], [3.224, 3.827, 23.81], [3.224, 7.329, 23.815], [2.585, 10.409, 11.824], [2.297, 9.127, 18.728], [6.82, 1.363, 11.984], [4.856, 1.324, 16.63], [3.534, 8.676, 12.78], [9.941, 7.092, 15.89], [1.568, 9.144, 14.187], [5.878, 7.053, 18.227], [1.223, 9.055, 16.607], [0.923, 5.235, 17.462], [0.411, 7.043, 13.767], [0.575, 10.45, 12.69], [0.498, 1.56, 17.853], [5.15, 3.41, 16.15], [3.259, 4.829, 16.134], [9.592, 10.509, 16.153], [8.063, 9.096, 18.306], [7.048, 10.528, 20.158], [6.501, 0.79, 15.438], [7.951, 2.175, 17.504], [6.205, 4.441, 14.479], [1.234, 1.231, 16.032], [2.103, 6.765, 15.154], [8.469, 3.249, 11.637]]}, "run_times": ["melt and quench of 2 cells with the learned potential PET-MAD, 64 runs (168 atoms): 2,762 to 5,632 s each on 4 vCPUs (AMD EPYC, Intel Xeon).", "r²SCAN relaxation, 128 runs (168 atoms): 359 to 2,607 s each on 16 vCPUs (AMD EPYC, Intel Xeon).", "HSE06 single point, 4 runs (168 atoms): 468 to 1,078 s each on 16 vCPUs (AMD EPYC, Intel Xeon)."]}